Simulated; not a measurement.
{"material": "amorphous SiO₂/largely crystalline HfO₂ with an oxide layer of 75% Sr and 25% Sc", "family": "dipole layers between amorphous silica and largely crystalline hafnia", "design": {"dopant": "Sc", "codopant": "Sr", "share": 75}, "added_cations_1e14_per_cm2": {"Sc": 1.81, "Sr": 5.44}, "method": "Learned potentials made this structure. NEP89 quenched the two films, and PET-MAD relaxed them, and then, with every mass set to 25 u, melted the middle of the stack at 5000 K, held it at 3200 K for 4.5 ps, cooled it to 1400 K in 9 ps and then to 100 K, and relaxed it. r²SCAN at 500 eV (PAW, Γ point, dipole correction) then relaxed it for up to 12 steps, towards 0.12 eV/Å. Atoms tagged 0 stayed where the potentials put them, and those tagged 2 moved as one body. The undoped stacks' and crystalline oxides' values were calculated beforehand in the DFT code, with the same PAW files. A threshold shift is the vacuum step of a blank, which is the same stack with a layer of HfO₂, less this stack's.", "check_against_measurements": "This method missed its check: for six elements, differences between mean shifts were 0.32 V off, where 0.25 was allowed and predicting no change gives 0.44. That supports a large change's direction, and not its size. The other quantities are unchecked. Measured with Sc alone, in other stacks: −0.05 V for a whole film of its oxide, with fixed charge taken out (Adachi et al., ECS Transactions 11(4), 157, 2007). Measured with Sr alone, in other stacks: the most negative of five caps of unknown dose (Kirsch et al., Applied Physics Letters, 2008), whose shifts were 0.25 to 0.6 V in size (Sivasubramani et al., VLSI Symposium 2007).", "limits": "There is no silicon channel, gate metal or fixed charge, and the layer was put at the interface by hand. The potentials have no explicit long-range electrostatics. PET-MAD's energies favour large dipoles more than r²SCAN's do, so it probably exaggerates differences between layers. The slab's free faces can set its gap. The melt's height is fixed by an assumed volume for each oxide, which the added thickness mostly repeats.", "note": "This is one small glass. Its step scatters from glass to glass by 0.6 to 1.2 V, depending on the layer, so only the mean of many is a prediction. A state's shares are as the DFT code divides it among the atoms, and another division would give other shares.", "zero_of_the_shifts": "The blank only adds HfO₂ to HfO₂, which should shift nothing, yet its vacuum step lies 0.26 ± 0.05 V from that of the stack with no layer, for an unknown cause. So the zero of these shifts is unsure by about that much, and those from the blank were mostly more negative than the measured ones.", "threshold_shift_of_all_cells_V": {"mean": -0.955, "standard_error": 0.077, "cells": 127, "mean_from_the_stack_with_no_layer": -0.691}, "r2SCAN": {"vacuum_step_hafnia_less_silica_eV": -3.207, "slab_gap_eV": 1.723, "highest_filled_state_shares": {"O": 0.95, "Si": 0.05, "Hf": 0.0, "Sc": 0.0, "Sr": 0.0}, "lowest_empty_state_shares": {"O": 0.39, "Si": 0.0, "Hf": 0.61, "Sc": 0.0, "Sr": 0.0}, "threshold_shift_V": 2.256, "largest_force_left_eV_per_angstrom": 0.078, "dopants": {"Sc": {"effective_coordination_number": 5.6, "oxygen_bond_angstrom": 2.107, "share_of_its_oxygens_on_Si": 0.5, "share_of_its_oxygens_on_Hf": 0.5}, "Sr": {"effective_coordination_number": 5.22, "oxygen_bond_angstrom": 2.523, "share_of_its_oxygens_on_Si": 0.72, "share_of_its_oxygens_on_Hf": 0.34}}, "Si_O_Si_bridges": 41, "oxygens_on_one_Si": 14, "O_O_bonds": 0}, "structure_from_the_learned_potentials": {"cell_angstrom": [10.5, 10.5, 29.0], "elements": "O O O O Si O O Si O O O Si O O Si O O Si O O O O O O O O O O Si O Si O Si O O Si O Si O O O O Si O Si O O Si O O Si Si Si O O Si O O O O O Si Si O Si Si O Si Si Si O O O O O O O O O O Hf Hf Hf Hf Hf O Hf O O Hf Hf O O O O O O O O Hf O O O Hf Hf O Hf O O Hf Hf O Hf O O Hf O O O O O O Hf O O Hf Hf Hf O O Hf Hf Hf O Hf O O O O O O O O O Sc Sr Sr O O O Sr Sr O O Sr O Sr O Sc O O", "tags": "01000010101100001000110010110110011101110110101010101000111111100011011021212121222121112212122222112212122111122221211112211211211122221111122111111111111111111", "positions_angstrom": [[1.927, 1.31, 7.785], [3.831, 8.141, 11.837], [3.949, 4.829, 6.014], [0.362, 1.265, 5.664], [1.901, 1.433, 6.152], [4.692, 8.739, 5.53], [6.137, 5.716, 13.294], [2.369, 4.428, 6.144], [0.441, 1.469, 12.631], [0.579, 6.617, 7.588], [9.545, 7.136, 14.214], [5.674, 6.353, 14.737], [9.398, 4.539, 7.365], [5.057, 4.369, 8.214], [8.849, 8.543, 6.21], [2.846, 0.21, 5.638], [1.08, 9.296, 11.899], [0.757, 1.27, 8.901], [10.086, 7.746, 5.488], [2.122, 8.178, 6.009], [7.548, 1.104, 11.039], [8.554, 5.424, 12.282], [7.41, 8.107, 5.577], [7.438, 3.297, 8.59], [7.134, 3.341, 12.327], [5.612, 6.641, 6.823], [4.698, 7.662, 9.383], [2.188, 8.109, 9.793], [5.364, 5.053, 6.784], [0.63, 5.891, 12.336], [2.002, 2.216, 12.446], [6.166, 9.104, 7.648], [8.04, 3.655, 7.113], [1.806, 3.676, 11.701], [0.441, 5.074, 9.774], [8.724, 7.769, 9.356], [9.86, 1.13, 8.097], [0.177, 10.345, 12.752], [5.459, 1.385, 12.724], [0.624, 2.414, 9.934], [2.357, 2.89, 5.59], [7.888, 9.029, 10.101], [6.989, 4.975, 12.132], [6.804, 4.389, 6.302], [1.47, 5.124, 11.085], [1.598, 4.3, 7.599], [2.875, 5.904, 10.804], [5.981, 8.136, 6.34], [5.566, 2.667, 10.296], [1.528, 5.65, 5.389], [6.332, 2.068, 11.609], [9.491, 1.085, 6.51], [6.073, 3.924, 9.408], [8.904, 10.156, 6.058], [3.611, 9.394, 7.836], [0.962, 7.053, 6.07], [6.135, 5.4, 15.971], [10.155, 7.998, 10.129], [8.31, 6.262, 9.45], [0.871, 10.328, 9.595], [6.37, 5.032, 10.614], [7.725, 9.976, 11.382], [3.498, 7.42, 10.435], [8.875, 8.168, 7.784], [4.966, 9.235, 8.727], [0.256, 5.11, 8.103], [6.309, 7.819, 15.181], [9.776, 5.776, 13.361], [3.306, 9.262, 6.236], [0.924, 8.924, 10.282], [5.055, 10.191, 10.003], [8.444, 2.309, 6.29], [2.511, 6.541, 23.549], [5.808, 10.472, 16.136], [2.507, 1.292, 23.552], [9.845, 2.62, 18.66], [6.008, 8.981, 23.608], [9.424, 10.043, 20.018], [4.256, 1.331, 21.598], [2.442, 8.254, 16.037], [9.509, 5.17, 22.077], [4.259, 2.585, 23.182], [0.76, 7.833, 23.179], [0.802, 4.012, 19.296], [7.758, 7.834, 23.179], [2.288, 0.712, 16.441], [0.558, 8.637, 19.515], [9.423, 7.515, 19.522], [7.758, 1.334, 21.597], [0.759, 2.583, 23.18], [2.714, 0.679, 18.388], [2.509, 8.982, 23.611], [4.275, 7.096, 17.712], [0.76, 4.055, 21.791], [0.755, 1.333, 21.596], [2.509, 3.733, 23.609], [9.507, 6.538, 23.55], [7.756, 6.584, 21.595], [1.026, 5.114, 17.622], [2.227, 6.797, 17.471], [6.007, 6.54, 23.549], [9.509, 3.729, 23.603], [3.969, 9.675, 14.16], [2.511, 10.42, 22.082], [9.262, 0.694, 18.264], [6.008, 1.292, 23.552], [6.008, 5.17, 22.078], [2.56, 4.799, 20.019], [9.543, 4.736, 20.022], [7.75, 8.451, 19.784], [4.051, 3.415, 19.594], [7.758, 9.307, 21.792], [6.009, 10.42, 22.082], [9.509, 8.978, 23.603], [6.009, 3.732, 23.606], [6.037, 0.306, 18.072], [4.256, 6.582, 21.592], [2.17, 2.466, 19.128], [5.986, 4.323, 19.868], [4.208, 9.61, 17.928], [2.339, 7.532, 19.322], [4.258, 4.055, 21.792], [4.258, 7.832, 23.179], [6.158, 7.263, 19.295], [7.716, 4.854, 17.989], [7.759, 2.585, 23.18], [4.504, 8.762, 15.749], [7.964, 3.596, 19.429], [4.259, 9.305, 21.793], [2.663, 9.923, 20.0], [5.767, 5.603, 17.95], [4.284, 8.365, 19.537], [9.51, 10.42, 22.08], [0.762, 9.306, 21.793], [2.509, 5.17, 22.079], [7.758, 4.056, 21.79], [5.908, 9.804, 19.954], [4.116, 6.768, 14.812], [7.428, 1.772, 18.523], [0.486, 7.914, 17.499], [4.228, 4.384, 17.921], [9.509, 1.288, 23.552], [0.758, 6.581, 21.595], [0.74, 10.342, 18.336], [0.902, 9.728, 16.249], [4.227, 1.546, 14.762], [0.32, 2.448, 15.127], [2.315, 2.658, 13.984], [6.618, 9.494, 12.432], [9.619, 0.47, 16.355], [9.184, 3.31, 10.547], [9.336, 6.02, 16.492], [7.764, 9.599, 18.09], [4.569, 1.668, 18.597], [2.195, 7.731, 13.521], [2.966, 1.056, 11.947], [8.016, 9.331, 14.495], [0.422, 9.886, 14.288], [4.521, 10.102, 11.97], [9.12, 10.067, 12.343], [9.943, 4.6, 14.475]]}, "structure_after_r2SCAN": {"cell_angstrom": [10.5, 10.5, 29.0], "elements": "O O O O Si O O Si O O O Si O O Si O O Si O O O O O O O O O O Si O Si O Si O O Si O Si O O O O Si O Si O O Si O O Si Si Si O O Si O O O O O Si Si O Si Si O Si Si Si O O O O O O O O O O Hf Hf Hf Hf Hf O Hf O O Hf Hf O O O O O O O O Hf O O O Hf Hf O Hf O O Hf Hf O Hf O O Hf O O O O O O Hf O O Hf Hf Hf O O Hf Hf Hf O Hf O O O O O O O O O Sc Sr Sr O O O Sr Sr O O Sr O Sr O Sc O O", "tags": "01000010101100001000110010110110011101110110101010101000111111100011011021212121222121112212122222112212122111122221211112211211211122221111122111111111111111111", "positions_angstrom": [[1.927, 1.31, 7.785], [3.822, 8.091, 11.741], [3.949, 4.829, 6.014], [0.362, 1.265, 5.664], [1.901, 1.433, 6.152], [4.692, 8.739, 5.53], [6.101, 5.561, 13.149], [2.369, 4.428, 6.144], [0.423, 1.361, 12.578], [0.579, 6.617, 7.588], [9.572, 6.974, 14.146], [5.601, 6.145, 14.569], [9.398, 4.539, 7.365], [5.057, 4.369, 8.214], [8.849, 8.543, 6.21], [2.846, 0.21, 5.638], [1.123, 9.247, 11.748], [0.757, 1.27, 8.901], [10.086, 7.746, 5.488], [2.122, 8.178, 6.009], [7.53, 0.963, 10.927], [8.552, 5.358, 12.192], [7.41, 8.107, 5.577], [7.438, 3.297, 8.59], [7.208, 3.232, 12.185], [5.612, 6.641, 6.823], [4.728, 7.643, 9.334], [2.192, 8.0, 9.68], [5.364, 5.053, 6.784], [0.65, 5.712, 12.298], [1.967, 2.141, 12.436], [6.166, 9.104, 7.648], [8.04, 3.655, 7.113], [1.965, 3.583, 11.65], [0.497, 4.999, 9.758], [8.746, 7.64, 9.311], [9.86, 1.13, 8.097], [0.168, 10.235, 12.601], [5.512, 1.308, 12.676], [0.612, 2.321, 10.024], [2.357, 2.89, 5.59], [7.824, 8.818, 10.086], [7.01, 4.862, 12.022], [6.804, 4.389, 6.302], [1.539, 5.005, 11.037], [1.598, 4.3, 7.599], [2.908, 5.849, 10.78], [5.981, 8.136, 6.34], [5.556, 2.596, 10.245], [1.528, 5.65, 5.389], [6.358, 1.957, 11.518], [9.491, 1.085, 6.51], [6.055, 3.863, 9.372], [8.904, 10.156, 6.058], [3.611, 9.394, 7.836], [0.962, 7.053, 6.07], [6.027, 5.123, 15.756], [10.161, 7.94, 10.087], [8.453, 6.105, 9.384], [0.888, 10.262, 9.464], [6.367, 4.983, 10.539], [7.698, 9.847, 11.298], [3.511, 7.358, 10.346], [8.875, 8.168, 7.784], [4.966, 9.235, 8.727], [0.256, 5.11, 8.103], [6.244, 7.581, 15.062], [9.776, 5.623, 13.272], [3.306, 9.262, 6.236], [0.941, 8.857, 10.141], [5.059, 10.186, 9.999], [8.444, 2.309, 6.29], [2.362, 6.024, 23.278], [5.7, 10.219, 15.945], [2.358, 0.775, 23.281], [9.721, 2.219, 18.342], [5.86, 8.464, 23.336], [9.273, 9.58, 19.752], [4.107, 0.814, 21.326], [2.351, 7.958, 15.849], [9.361, 4.653, 21.806], [4.11, 2.068, 22.91], [0.611, 7.316, 22.908], [0.666, 3.598, 19.001], [7.609, 7.317, 22.908], [2.187, 0.368, 16.252], [0.409, 8.188, 19.207], [9.264, 7.062, 19.213], [7.609, 0.817, 21.326], [0.61, 2.066, 22.909], [2.587, 0.265, 18.168], [2.361, 8.465, 23.34], [4.099, 6.63, 17.527], [0.612, 3.538, 21.52], [0.606, 0.816, 21.324], [2.361, 3.216, 23.338], [9.359, 6.021, 23.278], [7.608, 6.067, 21.324], [0.886, 4.706, 17.348], [2.084, 6.405, 17.151], [5.858, 6.024, 23.278], [9.36, 3.212, 23.332], [3.877, 9.498, 14.018], [2.363, 9.903, 21.811], [9.138, 0.287, 18.013], [5.86, 0.775, 23.281], [5.86, 4.653, 21.807], [2.418, 4.371, 19.746], [9.41, 4.293, 19.756], [7.609, 8.033, 19.486], [3.909, 3.002, 19.302], [7.61, 8.79, 21.52], [5.86, 9.904, 21.811], [9.361, 8.461, 23.332], [5.861, 3.215, 23.335], [5.915, -0.074, 17.864], [4.108, 6.065, 21.321], [2.027, 2.048, 18.878], [5.842, 3.913, 19.618], [4.106, 9.194, 17.687], [2.166, 7.093, 19.03], [4.11, 3.538, 21.521], [4.11, 7.315, 22.908], [6.031, 6.839, 19.02], [7.571, 4.418, 17.717], [7.611, 2.068, 22.909], [4.407, 8.523, 15.536], [7.829, 3.182, 19.147], [4.11, 8.788, 21.522], [2.522, 9.45, 19.742], [5.624, 5.185, 17.699], [4.126, 7.906, 19.259], [9.362, 9.903, 21.809], [0.614, 8.789, 21.522], [2.361, 4.653, 21.808], [7.61, 3.54, 21.519], [5.775, 9.349, 19.714], [4.043, 6.552, 14.61], [7.308, 1.364, 18.303], [0.34, 7.514, 17.222], [4.124, 3.912, 17.612], [9.361, 0.771, 23.281], [0.609, 6.064, 21.324], [0.606, 9.931, 18.097], [0.803, 9.386, 16.003], [4.106, 1.387, 14.606], [0.187, 2.261, 15.06], [2.183, 2.592, 13.991], [6.6, 9.397, 12.381], [9.465, 0.091, 16.123], [9.16, 3.38, 10.377], [9.165, 5.762, 16.332], [7.63, 9.196, 17.818], [4.433, 1.243, 18.408], [2.126, 7.586, 13.302], [2.991, 0.987, 12.057], [7.987, 9.114, 14.374], [0.422, 9.685, 14.102], [4.528, 10.016, 11.931], [9.111, 9.936, 12.231], [9.851, 4.414, 14.354]]}, "run_times": ["melt and quench of 2 cells with the learned potential PET-MAD, 64 runs (161 atoms): 1,983 to 5,101 s each on 4 vCPUs (AMD EPYC, Intel Xeon).", "r²SCAN relaxation, 127 runs (161 atoms): 94 to 748 s each on 16 vCPUs (AMD EPYC, Intel Xeon).", "HSE06 single point, 4 runs (161 atoms): 388 to 964 s each on 16 vCPUs (AMD EPYC, Intel Xeon)."]}